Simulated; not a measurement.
{"formula": "MgF2", "space_group": "P4_2/mnm", "property": "the phonon spectrum, its stability, and the vibrational entropy and zero-point energy", "method": {"name": "harmonic phonons, starting from the crystal as relaxed in r²SCAN", "program": "dft", "settings": {"functional": "r2SCAN"}, "run_in": "r²SCAN", "as_run": ["Harmonic phonons with r²SCAN, by frozen waves at 11 distinct wavevectors, interpolated by phonopy from a superlattice that is at least 13 Å across. The LO–TO splitting is from Born charges and ε∞ found by perturbation theory with r²SCAN."], "by_quantity": ["standard entropy: r²SCAN, harmonic, at 298 K", "heat capacity: r²SCAN, harmonic, at constant volume, at 298 K", "highest phonon at Γ without LO–TO splitting: r²SCAN, harmonic"], "in_general": "Force constants come from frozen waves, after relaxing the crystal again if the functional is another, and the LO–TO splitting from Born charges. Anharmonicity is left out, so a structure that heat keeps stable can have imaginary modes. Soft modes depend strongly on the cell, and therefore on the functional. Nine in ten simple crystals' entropies lie within 6% of measured ones (76 tests; CRC Handbook; Robie and Hemingway, 1995). The DFT code gives the forces and Born charges. Our own scripts find the force constants and frequencies at the calculated wavevectors. phonopy interpolates between them, and the scripts sum over its modes."}, "notes": ["Harmonic phonons with r²SCAN, by frozen waves at 11 distinct wavevectors, interpolated by phonopy from a superlattice that is at least 13 Å across. The LO–TO splitting is from Born charges and ε∞ found by perturbation theory with r²SCAN.", "Dispersion: every mode's frequency in cm⁻¹ along three lines from Γ, in the reciprocal axes of the conventional cell, up to the wave that doubles the primitive cell. A point with * is interpolated. At ζ = 0 the modes have the field of a long wave along that line."], "structure": {"cell": {"a": 4.622, "c": 3.047}, "sites": [["Mg", "2a", 0, 0, 0], ["F", "4f", 0.3029, 0.3029, 0]], "relaxed_in": "r²SCAN", "starting_structure": "a measured one from the Crystallography Open Database"}, "values": {"has_no_imaginary_phonon_by_r²SCAN": true, "lowest_optical_phonon_at_Γ_(negative_if_imaginary)_by_r²SCAN_in_cm⁻¹": 85, "highest_phonon_at_Γ_without_the_LO_shift_by_r²SCAN_in_cm⁻¹": 517, "lowest_phonon_among_the_waves_that_double_the_cell_(negative_if_imaginary)_by_r²SCAN_in_cm⁻¹": 115, "most_imaginary_phonon_(negative_or_0_if_there_is_none)_by_r²SCAN_in_cm⁻¹": 0, "top_of_the_phonon_spectrum_by_r²SCAN_in_cm⁻¹": 624, "mean_phonon_frequency_by_r²SCAN_in_cm⁻¹": 326, "ratio_of_the_lowest_phonon_gap's_upper_edge_to_its_lower_(1_if_there_is_no_gap)_by_r²SCAN": 1, "zero-point_energy_by_r²SCAN_in_meV_per_atom": 60.7, "vibrational_entropy_at_298_K_by_r²SCAN_in_J/(K·mol_of_atoms)": 18.7, "harmonic_heat_capacity_at_298_K_by_r²SCAN_in_J/(K·mol_of_atoms)": 20.0}, "notes_on_the_results": {"notes": ["Stability: no mode is imaginary at the wavevectors that were calculated, and the interpolation finds none between them, though it can miss a weak instability to a uniform strain.", "At Γ the optical modes are at 85, 207, 246 (×2), 298 (×2), 299, 408, 413, 417 (×2), 431, 461 (×2) and 517 cm⁻¹. That is without the field of a longitudinal wave, with which the highest is 624 cm⁻¹. No mode elsewhere is higher.", "On the zone's boundary, where a wave doubles the cell, the lowest mode at each point is 115 cm⁻¹ at M, 120 cm⁻¹ at A, 138 cm⁻¹ at X, 165 cm⁻¹ at R and 203 cm⁻¹ at Z. The softest has 56% of its kinetic energy on Mg and 44% on F, and moves the atoms mostly perpendicular to c. Mg moves furthest.", "The spectrum has no gap wider than 6 cm⁻¹.", "The mean frequency is 326 cm⁻¹. By element it is 350 for Mg and 315 for F. At 298 K the root-mean-square displacement along one axis, averaged over all directions, is 0.076 Å for Mg and 0.091 Å for F.", "The zero-point energy is 60.7 meV per atom, and the vibrational free energy, with it, is 37 meV per atom at 298 K, −48 at 600 K and −217 at 1000 K. At 298 K the entropy is 18.7 and the heat capacity at constant volume 20.0 J/(K·mol of atoms), which is 80% of 3R. These leave out anharmonicity and thermal expansion.", "Along (ζ, 0, 0), ζ = 0: 0 (×3), 85, 207, 246, 298 (×2), 299, 299, 408, 413, 417, 421, 431, 461, 517, 624; ζ = 1/8*: 38, 50, 60, 93, 202, 246, 294, 297, 298, 299, 401, 408, 408, 430, 430, 460, 526, 620; ζ = 1/4*: 75, 96, 107, 124, 188, 249, 280, 293, 299, 301, 383, 389, 411, 427, 439, 459, 544, 612; ζ = 3/8*: 109, 128, 129, 167, 175, 255, 256, 283, 301, 302, 366, 369, 414, 424, 448, 458, 564, 599; ζ = 1/2: 138 (×2), 140 (×2), 220 (×2), 269 (×2), 302 (×2), 359 (×2), 419 (×2), 454 (×2), 583 (×2).", "Along (ζ, ζ, 0), ζ = 0: as above; ζ = 1/8*: 36, 53, 101, 103, 198, 242, 290, 294, 298, 300, 383, 409, 427, 427, 429, 463, 527, 616; ζ = 1/4*: 71, 101, 136, 177, 178, 229, 257, 269, 299, 302, 362, 413, 425, 439, 442, 472, 530, 593; ζ = 3/8*: 101, 136, 157, 165, 174, 211, 220, 243, 299, 301, 405, 417, 421, 447, 460, 490, 513, 551; ζ = 1/2: 115 (×2), 149 (×2), 200 (×2), 221 (×2), 299 (×2), 418 (×2), 448 (×2), 495 (×2), 499 (×2).", "Along (0, 0, ζ), ζ = 0: 0 (×3), 85, 207, 246 (×2), 298 (×2), 299, 413, 417 (×2), 431, 461 (×2), 517, 622; ζ = 1/8*: 57 (×2), 100, 109, 236 (×2), 243, 294, 312 (×2), 406 (×2), 416, 431, 455 (×2), 514, 616; ζ = 1/4: 117 (×2), 135, 209, 221 (×2), 277, 318, 331 (×2), 381 (×2), 422, 427, 446 (×2), 505, 597; ζ = 3/8*: 176, 177 (×2), 209 (×2), 251, 293, 299 (×2), 380, 383 (×2), 417, 430, 438 (×2), 502, 565; ζ = 1/2: 203 (×2), 216 (×2), 228 (×2), 251 (×2), 356 (×2), 391 (×2), 432 (×2), 435 (×2), 525 (×2)."]}, "run_times": {"this_calculation": ["r²SCAN single point, 17 runs: from 3 s (6 atoms, 256 k-points) to 19 s (12 atoms, 128 k-points) on 4 vCPUs (Intel Xeon), summing to 4.0 min.", "r²SCAN single point, 19 runs: from 10 s (24 atoms, 64 k-points) to 89 s (48 atoms, 32 k-points) on 16 vCPUs (Intel Xeon), summing to 8.6 min.", "r²SCAN DFPT permittivity and Born charges with their ground state (6 atoms, 128 k-points): 12 s on 4 vCPUs (Intel Xeon).", "phonopy, phonon spectrum and thermal properties from given force constants (6 atoms): 2 s on 4 vCPUs (AMD EPYC).", "phonopy, phonon dispersion from given force constants (6 atoms): 1 s on 4 vCPUs (AMD EPYC).", "Together these used 2.6 vCPU-hours."]}}